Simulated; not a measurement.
{"material": "amorphous SiO₂/largely crystalline HfO₂ with an oxide layer of 75% Ti and 25% Sr", "family": "dipole layers between amorphous silica and largely crystalline hafnia", "design": {"dopant": "Ti", "codopant": "Sr", "share": 25}, "added_cations_1e14_per_cm2": {"Sr": 1.81, "Ti": 5.44}, "method": "Learned potentials made this structure. NEP89 quenched the two films, and PET-MAD relaxed them, and then, with every mass set to 25 u, melted the middle of the stack at 5000 K, held it at 3200 K for 4.5 ps, cooled it to 1400 K in 9 ps and then to 100 K, and relaxed it. r²SCAN at 500 eV (PAW, Γ point, dipole correction) then relaxed it for up to 12 steps, towards 0.12 eV/Å. Atoms tagged 0 stayed where the potentials put them, and those tagged 2 moved as one body. The undoped stacks' and crystalline oxides' values were calculated beforehand in the DFT code, with the same PAW files. A threshold shift is the vacuum step of a blank, which is the same stack with a layer of HfO₂, less this stack's.", "check_against_measurements": "This method missed its check: for six elements, differences between mean shifts were 0.32 V off, where 0.25 was allowed and predicting no change gives 0.44. That supports a large change's direction, and not its size. The other quantities are unchecked. Measured with Sr alone, in other stacks: the most negative of five caps of unknown dose (Kirsch et al., Applied Physics Letters, 2008), whose shifts were 0.25 to 0.6 V in size (Sivasubramani et al., VLSI Symposium 2007). Measured with Ti alone, in other stacks: about +0.25 V for 1 nm of its oxide (Maeng et al., Applied Physics Letters 96, 082905, 2010).", "limits": "There is no silicon channel, gate metal or fixed charge, and the layer was put at the interface by hand. The potentials have no explicit long-range electrostatics. PET-MAD's energies favour large dipoles more than r²SCAN's do, so it probably exaggerates differences between layers. The slab's free faces can set its gap. The melt's height is fixed by an assumed volume for each oxide, which the added thickness mostly repeats.", "note": "This is one small glass. Its step scatters from glass to glass by 0.6 to 1.2 V, depending on the layer, so only the mean of many is a prediction. A state's shares are as the DFT code divides it among the atoms, and another division would give other shares.", "zero_of_the_shifts": "The blank only adds HfO₂ to HfO₂, which should shift nothing, yet its vacuum step lies 0.26 ± 0.05 V from that of the stack with no layer, for an unknown cause. So the zero of these shifts is unsure by about that much, and those from the blank were mostly more negative than the measured ones.", "threshold_shift_of_all_cells_V": {"mean": -0.443, "standard_error": 0.079, "cells": 128, "mean_from_the_stack_with_no_layer": -0.178}, "r2SCAN": {"vacuum_step_hafnia_less_silica_eV": -1.464, "slab_gap_eV": 3.071, "highest_filled_state_shares": {"O": 0.93, "Si": 0.04, "Hf": 0.0, "Sr": 0.01, "Ti": 0.01}, "lowest_empty_state_shares": {"O": 0.2, "Si": 0.0, "Hf": 0.03, "Sr": 0.0, "Ti": 0.76}, "threshold_shift_V": -0.107, "largest_force_left_eV_per_angstrom": 0.109, "dopants": {"Sr": {"effective_coordination_number": 4.98, "oxygen_bond_angstrom": 2.486, "share_of_its_oxygens_on_Si": 0.27, "share_of_its_oxygens_on_Hf": 0.73}, "Ti": {"effective_coordination_number": 4.48, "oxygen_bond_angstrom": 1.877, "share_of_its_oxygens_on_Si": 0.26, "share_of_its_oxygens_on_Hf": 0.61}}, "Si_O_Si_bridges": 43, "oxygens_on_one_Si": 10, "O_O_bonds": 0}, "structure_from_the_learned_potentials": {"cell_angstrom": [10.5, 10.5, 29.0], "elements": "O Si Si O O Si Si O O Si O O O O O O Si Si O O O O O Si O O O O O Si O O Si Si Si O O O O O Si O Si O O Si O Si O O O O O O Si Si Si O Si O Si O O O O O Si Si Si O O O O O O O Hf O O Hf Hf O Hf O Hf O O Hf O O O Hf O O Hf O Hf O O Hf O O O O Hf O O O Hf Hf O O O Hf O Hf O Hf O O O Hf O Hf O Hf O O O Hf O O Hf O O Hf O Hf O O O Hf O O O O Sr Ti O Ti O Ti O O O O Ti O O O Ti O Sr Ti O O", "tags": "0111011010010010000011001111000001011000110100110100011000110100110110001221211212112121121222211112112222122112222121112112211212111221221121221111111111111111111111", "positions_angstrom": [[3.617, 1.126, 7.433], [0.178, 0.79, 11.68], [7.895, 0.94, 12.11], [8.008, 0.704, 10.47], [2.63, 7.328, 5.606], [7.088, 5.568, 11.656], [4.324, 1.733, 15.546], [6.095, 4.151, 5.843], [2.177, 9.516, 16.854], [1.507, 3.139, 6.229], [9.418, 0.23, 6.06], [10.07, 7.049, 11.218], [2.141, 4.634, 5.99], [0.182, 6.115, 6.052], [6.03, 2.717, 10.151], [10.441, 2.784, 5.897], [6.279, 2.517, 6.033], [1.749, 6.162, 6.382], [7.219, 9.412, 6.912], [8.988, 1.961, 7.983], [4.602, 3.129, 14.734], [7.738, 9.998, 15.745], [2.459, 2.173, 5.332], [8.832, 9.543, 7.013], [5.979, 4.431, 12.064], [4.478, 8.147, 11.23], [7.622, 6.241, 13.032], [2.094, 7.951, 12.613], [9.32, 8.074, 6.616], [2.61, 7.685, 8.702], [4.846, 8.746, 6.373], [6.202, 2.205, 7.632], [6.778, 5.261, 6.834], [6.612, 10.113, 14.604], [9.443, 6.507, 6.988], [10.49, 1.161, 10.108], [9.423, 1.493, 12.48], [1.699, 2.822, 7.824], [9.465, 6.393, 8.62], [7.808, 2.2, 5.582], [2.976, 8.684, 11.457], [6.283, 6.49, 10.62], [3.26, 8.761, 6.149], [0.441, 4.778, 10.222], [5.09, 1.649, 5.317], [9.194, 1.832, 6.358], [2.88, 1.575, 9.892], [3.028, 1.319, 11.464], [9.324, 9.931, 8.511], [8.417, 5.077, 10.833], [3.969, 6.852, 9.015], [2.619, 8.9, 7.627], [6.53, 4.688, 8.333], [1.534, 1.622, 12.123], [5.697, 2.897, 11.713], [3.077, 2.262, 8.46], [6.088, 8.315, 7.279], [6.265, 6.781, 6.789], [9.765, 5.803, 10.117], [2.785, 1.196, 15.285], [3.602, 1.123, 5.802], [4.191, 2.312, 12.021], [8.343, 5.433, 6.489], [1.749, 6.509, 7.99], [7.395, 10.269, 13.123], [3.221, 10.26, 11.77], [5.746, 3.326, 8.71], [9.138, 0.869, 9.239], [5.183, 7.427, 9.965], [5.972, 8.356, 8.912], [3.092, 10.142, 5.299], [4.138, 3.494, 8.56], [0.331, 2.503, 15.853], [0.251, 7.967, 21.677], [0.3, 9.718, 23.632], [1.729, 1.253, 18.009], [1.666, 9.717, 22.157], [9.531, 8.058, 17.258], [3.809, 4.85, 18.789], [6.914, 2.71, 22.176], [10.439, 7.839, 19.589], [5.503, 0.965, 21.687], [7.942, 6.223, 17.694], [4.184, 6.389, 16.237], [9.506, 4.461, 23.268], [1.089, 4.599, 17.967], [8.358, 9.714, 23.697], [0.042, 4.444, 19.637], [9.551, 2.736, 19.172], [8.026, 4.46, 21.889], [6.367, 6.251, 19.996], [6.914, 6.211, 22.175], [3.101, 9.715, 23.692], [8.36, 6.214, 23.697], [1.665, 2.716, 22.154], [6.662, 9.731, 20.116], [5.583, 8.118, 19.546], [6.934, 8.046, 18.023], [6.876, 4.575, 17.973], [6.918, 9.712, 22.171], [1.52, 9.689, 19.939], [4.316, 2.564, 19.632], [5.544, 2.71, 23.648], [5.499, 4.46, 21.689], [1.664, 6.217, 22.157], [2.78, 7.967, 21.873], [1.35, 7.751, 18.168], [8.029, 7.962, 21.884], [9.504, 7.963, 23.267], [5.622, 4.323, 19.562], [3.775, 7.621, 18.718], [5.5, 7.956, 21.689], [8.359, 2.71, 23.701], [9.506, 0.963, 23.266], [5.545, 6.208, 23.648], [3.626, 4.805, 14.751], [0.249, 4.465, 21.676], [5.689, 1.03, 19.49], [7.03, 0.84, 18.04], [9.452, 9.64, 19.515], [0.302, 2.716, 23.633], [0.639, 4.479, 15.769], [6.776, 2.724, 20.09], [4.248, 4.464, 23.27], [5.544, 9.712, 23.638], [2.67, 6.131, 17.709], [1.296, 6.186, 20.102], [2.783, 0.964, 21.871], [9.263, 6.148, 19.316], [4.248, 7.963, 23.27], [1.402, 6.581, 15.982], [0.112, 9.742, 12.028], [2.889, 2.961, 18.29], [2.779, 4.469, 21.873], [0.3, 6.214, 23.634], [0.133, 1.013, 19.342], [0.254, 0.97, 21.675], [4.249, 0.963, 23.268], [9.293, 5.266, 16.514], [1.493, 2.823, 20.006], [8.031, 0.962, 21.881], [8.246, 9.779, 17.691], [3.102, 2.715, 23.684], [3.102, 6.217, 23.689], [6.845, 2.093, 12.481], [4.331, 10.002, 19.088], [0.295, 3.833, 12.287], [8.707, 6.112, 14.514], [7.186, 6.491, 15.698], [0.663, 8.28, 16.316], [0.421, 9.821, 15.274], [1.165, 0.792, 16.129], [2.131, 8.392, 10.081], [4.392, 2.0, 17.157], [4.856, 6.107, 13.794], [5.696, 8.773, 14.536], [0.249, 8.005, 12.56], [9.623, 4.63, 14.184], [2.758, 4.204, 16.478], [1.822, 4.561, 14.038], [5.508, 7.072, 15.093], [9.845, 0.566, 17.47], [8.324, 2.641, 17.037], [2.726, 9.266, 18.568], [5.548, 0.794, 14.985], [9.957, 7.451, 14.16]]}, "structure_after_r2SCAN": {"cell_angstrom": [10.5, 10.5, 29.0], "elements": "O Si Si O O Si Si O O Si O O O O O O Si Si O O O O O Si O O O O O Si O O Si Si Si O O O O O Si O Si O O Si O Si O O O O O O Si Si Si O Si O Si O O O O O Si Si Si O O O O O O O Hf O O Hf Hf O Hf O Hf O O Hf O O O Hf O O Hf O Hf O O Hf O O O O Hf O O O Hf Hf O O O Hf O Hf O Hf O O O Hf O Hf O Hf O O O Hf O O Hf O O Hf O Hf O O O Hf O O O O Sr Ti O Ti O Ti O O O O Ti O O O Ti O Sr Ti O O", "tags": "0111011010010010000011001111000001011000110100110100011000110100110110001221211212112121121222211112112222122112222121112112211212111221221121221111111111111111111111", "positions_angstrom": [[3.617, 1.126, 7.433], [0.263, 0.826, 11.608], [8.004, 1.05, 12.044], [8.072, 0.785, 10.426], [2.63, 7.328, 5.606], [7.136, 5.593, 11.608], [4.549, 2.048, 15.323], [6.095, 4.151, 5.843], [2.426, 9.88, 16.558], [1.507, 3.139, 6.229], [9.418, 0.23, 6.06], [10.161, 6.983, 11.17], [2.141, 4.634, 5.99], [0.182, 6.115, 6.052], [6.057, 2.741, 10.151], [10.441, 2.784, 5.897], [6.279, 2.517, 6.033], [1.749, 6.162, 6.382], [7.219, 9.412, 6.912], [8.988, 1.961, 7.983], [4.838, 3.44, 14.51], [7.946, 10.253, 15.578], [2.459, 2.173, 5.332], [8.832, 9.543, 7.013], [5.991, 4.5, 12.04], [4.527, 8.117, 11.225], [7.705, 6.327, 12.933], [2.17, 8.004, 12.616], [9.32, 8.074, 6.616], [2.61, 7.685, 8.702], [4.846, 8.746, 6.373], [6.202, 2.205, 7.632], [6.778, 5.261, 6.834], [6.765, 10.349, 14.503], [9.443, 6.507, 6.988], [10.568, 1.195, 10.04], [9.539, 1.556, 12.423], [1.699, 2.822, 7.824], [9.465, 6.393, 8.62], [7.808, 2.2, 5.582], [3.051, 8.7, 11.446], [6.338, 6.481, 10.543], [3.26, 8.761, 6.149], [0.46, 4.708, 10.117], [5.09, 1.649, 5.317], [9.194, 1.832, 6.358], [2.934, 1.576, 9.895], [3.125, 1.32, 11.46], [9.324, 9.931, 8.511], [8.447, 5.049, 10.799], [3.969, 6.852, 9.015], [2.619, 8.9, 7.627], [6.53, 4.688, 8.333], [1.624, 1.608, 12.102], [5.771, 2.947, 11.72], [3.077, 2.262, 8.46], [6.088, 8.315, 7.279], [6.265, 6.781, 6.789], [9.796, 5.749, 10.08], [3.02, 1.529, 15.021], [3.602, 1.123, 5.802], [4.292, 2.295, 12.03], [8.343, 5.433, 6.489], [1.749, 6.509, 7.99], [7.48, 10.362, 13.0], [3.342, 10.264, 11.746], [5.746, 3.326, 8.71], [9.195, 0.886, 9.213], [5.203, 7.406, 9.947], [5.972, 8.356, 8.912], [3.092, 10.142, 5.299], [4.138, 3.494, 8.56], [0.579, 2.836, 15.609], [0.554, 8.351, 21.372], [0.602, 10.103, 23.326], [1.994, 1.606, 17.731], [1.968, 10.101, 21.852], [9.782, 8.399, 17.107], [4.056, 5.204, 18.536], [7.217, 3.094, 21.87], [10.7, 8.193, 19.292], [5.806, 1.349, 21.382], [8.147, 6.575, 17.511], [4.399, 6.659, 16.042], [9.809, 4.845, 22.962], [1.302, 4.978, 17.694], [8.661, 10.098, 23.392], [0.278, 4.79, 19.36], [9.827, 3.091, 18.872], [8.328, 4.844, 21.583], [6.67, 6.627, 19.661], [7.217, 6.595, 21.87], [3.404, 10.099, 23.386], [8.663, 6.598, 23.392], [1.968, 3.1, 21.849], [6.97, 10.113, 19.787], [5.833, 8.511, 19.26], [7.166, 8.411, 17.753], [7.122, 4.894, 17.688], [7.22, 10.096, 21.866], [1.83, 10.087, 19.648], [4.584, 2.936, 19.379], [5.847, 3.094, 23.342], [5.802, 4.844, 21.384], [1.967, 6.601, 21.852], [3.083, 8.351, 21.568], [1.618, 8.155, 17.892], [8.332, 8.346, 21.578], [9.807, 8.347, 22.962], [5.878, 4.687, 19.276], [4.026, 8.002, 18.447], [5.803, 8.34, 21.383], [8.662, 3.094, 23.395], [9.809, 1.348, 22.961], [5.848, 6.593, 23.342], [3.84, 5.109, 14.521], [0.552, 4.85, 21.37], [5.962, 1.418, 19.19], [7.316, 1.249, 17.756], [9.748, 10.015, 19.295], [0.604, 3.1, 23.327], [0.872, 4.818, 15.543], [7.052, 3.102, 19.795], [4.55, 4.848, 22.964], [5.846, 10.097, 23.333], [2.88, 6.481, 17.516], [1.604, 6.554, 19.772], [3.086, 1.349, 21.566], [9.527, 6.491, 19.092], [4.55, 8.347, 22.964], [1.637, 6.919, 15.744], [0.169, 9.766, 11.879], [3.152, 3.311, 18.036], [3.081, 4.853, 21.568], [0.603, 6.598, 23.328], [0.416, 1.369, 19.061], [0.556, 1.354, 21.37], [4.552, 1.347, 22.962], [9.504, 5.612, 16.301], [1.765, 3.197, 19.714], [8.334, 1.347, 21.575], [8.476, 10.133, 17.52], [3.405, 3.1, 23.378], [3.405, 6.601, 23.383], [7.012, 2.244, 12.447], [4.636, 10.364, 18.771], [0.506, 3.866, 12.222], [8.858, 6.292, 14.374], [7.378, 6.786, 15.54], [0.883, 8.611, 16.075], [0.636, 10.135, 15.014], [1.397, 1.111, 15.872], [2.17, 8.408, 10.088], [4.626, 2.32, 16.929], [5.023, 6.44, 13.582], [5.757, 9.084, 14.516], [0.338, 8.047, 12.432], [9.821, 4.832, 14.021], [2.979, 4.52, 16.242], [2.037, 4.871, 13.808], [5.694, 7.344, 14.92], [10.111, 0.888, 17.208], [8.606, 2.985, 16.698], [3.004, 9.648, 18.267], [5.78, 1.102, 14.818], [10.059, 7.671, 14.056]]}, "run_times": ["melt and quench of 2 cells with the learned potential PET-MAD, 64 runs (166 atoms): 2,059 to 6,243 s each on 4 vCPUs (AMD EPYC, Intel Xeon).", "r²SCAN relaxation, 128 runs (166 atoms): 95 to 902 s each on 16 vCPUs (AMD EPYC, Intel Xeon).", "HSE06 single point, 4 runs (166 atoms): 474 to 616 s each on 16 vCPUs (AMD EPYC)."]}